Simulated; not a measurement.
{"formula": "TlCrWO6", "space_group": "P312", "property": "magnetic ground state among collinear orders", "method": {"name": "r²SCAN+U (U = 1 eV on Cr and 3 eV on W)", "program": "dft", "known_error": "On oxides and halides with a U in our tests, it told rightly whether a magnet has a net moment or is an antiferromagnet in 158 of 184, missed measured ordered moments by 0.3 μB on average, and gave an order to 10 of 11 that really have none. Its competing phases and elements may have used any of our builds. Put on one zero, their energies agreed within 0.13 meV per atom in nine of ten, but about one magnetic run in fifty ended in another state."}, "notes": ["The moments are spins alone, and a site's is that within a sphere whose radius is about 0.4 of its atom's shortest bond.", "The values with spin–orbit coupling rest on a further run, with no atom moved and the spins started along c. All the others leave it out.", "In our tests on oxides, the gap in r²SCAN with a U missed measured ones by 0.5 eV on average, and was about as often too wide as too narrow."], "caution": "Some of these results are doubtful; see the notes after them.", "values": {"magnetic_order": "antiferromagnetic", "kind_of_order_is_decided_in_this_method": true, "net_moment_μB_per_formula_unit": 0.0, "site_moments_μB": {"Cr": [2.4, -2.4]}, "with_spin_orbit": {"sizes_of_spin_moments_μB": {"Cr": 2.4}}, "without_it_on_the_same_k_points": {"sizes_of_spin_moments_μB": {"Cr": 2.4}}, "list_of_orders": [{"order": "the ground state's order (spins opposed in all of the Cr–Cr pairs at 4.73 Å and none at 5.12 Å)", "energy_meV_per_magnetic_atom": -2.7}, {"order": "spins opposed in half of the Cr–Cr pairs at 4.73 Å and 2/3 at 5.12 Å", "energy_meV_per_magnetic_atom": -2.1}, {"order": "spins opposed in all of the Cr–Cr pairs at 4.73 Å and 2/3 at 5.12 Å", "energy_meV_per_magnetic_atom": -1.8}, {"order": "spins opposed in none of the Cr–Cr pairs at 4.73 Å and 2/3 at 5.12 Å", "energy_meV_per_magnetic_atom": -1.2}, {"order": "parallel spins", "energy_meV_per_magnetic_atom": 0}]}, "structure": {"cell": {"a": 5.12, "c": 4.734}, "sites": [["Tl", "1a", 0, 0, 0], ["Cr", "1d", "1/3", "2/3", 0.5], ["W", "1f", "2/3", "1/3", 0.5], ["O", "6l", 0.3668, 0.0088, 0.7228]], "relaxed_in": "r²SCAN+U (U = 1 eV on Cr and 3 eV on W)", "starting_structure": "a calculated one from the Alexandria database"}, "ground_state": {"method": "r²SCAN+U", "program": "dft", "energy_above_hull_meV_per_atom": 31}, "notes_on_the_results": {"notes": ["By their coarse meshes of k-points, the list's energies can be several meV off.", "Spins are opposed in all of the Cr–Cr pairs at 4.73 Å and in none at 5.12 Å. The spins form alternating (001) layers, 4.7 Å apart.", "This is the lowest state found from seven collinear starts. The list's distances and energies, per Cr, are from rougher runs with fewer k-points, on the structure relaxed from parallel spins. With the full k-points, and relaxed only where that promised a gain, this state lies 2.7 meV per Cr below parallel spins. Relaxing this order promised next to no gain, so its structure is the one to which the parallel start relaxed. The list leaves out the state without moments, which lies at +2846."]}}